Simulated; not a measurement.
{"formula": "Ba3FeUSe6", "space_group": "R-3c", "property": "magnetic ordering temperature, exchange couplings and magnons", "method": {"name": "r²SCAN linear response, with a classical Monte Carlo", "program": "The DFT code and UppASD 6.0.2", "known_error": "On insulators it came within a fifth of the measured ordering temperature for 10 of 16 in our first test, but within a quarter for only 3 of 11 in a second, where it gave 0.5 to 5 times the measured one."}, "notes": ["These values belong to the calculated collinear order, which may well not be the real one, and another order would have others.", "The spins are turned slightly, with all the electrons free to relax, and the energy is mapped on E = −Σ J e·e over pairs of unit vectors, so a positive J favours parallel spins.", "The response is on a k-mesh of 24 points, with 452 empty bands and a smearing of 0.05 eV.", "The Curie–Weiss temperature is much rougher than an ordering temperature, and can have the wrong sign where couplings compete.", "For Cr, Mn, Fe and Ni, r²SCAN's couplings are about 1.1 to 1.7 times too strong (judging by Alaei et al., arXiv:2504.15764). Classical spins order too low, which partly hides that in the temperature.", "The remaining notes are on the crystal's structure and ground state.", "A partly filled 5f shell has several states in r²SCAN, and a calculation can end in one that is up to 0.1 eV per atom above the lowest, with another gap and another ranking of the magnetic orders.", "The ground state's moments on uranium are the spins alone, without the orbital moments that spin–orbit coupling brings. The real moments on uranium, and their order, may be quite different, or they may vanish.", "r²SCAN puts the filled 5f levels of uranium too high and the empty ones too low, so the real gap may be much wider than r²SCAN's.", "r²SCAN+rVV10 can choose the wrong magnetic order, or give one to a crystal that really has none."], "caution": "Some of these results are doubtful; see the notes after them.", "structure": {"cell": {"a": 12.524, "c": 13.899}, "sites": [["Ba", "18e", 0.3818, 0, 0.25], ["Fe", "6b", 0, 0, 0], ["U", "6a", 0, 0, 0.25], ["Se", "36f", 0.028, 0.1825, 0.3851]], "relaxed_in": "r²SCAN+rVV10", "starting_structure": "a calculated one from the Materials Project"}, "values": {"neel_temperature_K": null}, "ground_state": {"method": "r²SCAN+rVV10", "program": "dft", "energy_above_hull_meV_per_atom": 0, "magnetic_order": "antiferromagnetic"}, "notes_on_the_results": {"notes": ["Because of the f moments of U, none of the figures below is given as a value.", "In this calculation it is an insulator. Its spins are Fe 4.06 and U 2.09 μB, with what they induce around them. Spin–orbit coupling is left out, and the functional describes the f moments of U badly, so what follows may be far from the truth.", "The chief couplings in meV, each with the first atom's number of such neighbours and how their spins lie: Fe–U −19.4 (2 at 3.47 Å, opposed); Fe–Fe −1.5 (2 at 6.95 Å, parallel), −1.5 to −1.1 (6 at 8.59 Å, 67% opposed); U–U +1.5 (2 at 6.95 Å, parallel).", "All of one atom's couplings add up to: Fe +38.9, U +41.4 meV. In such a sum each counts as positive where it favours this order. The model fades them out between 7 and 14 Å, and each sum is of the faded ones, though the chief couplings are given whole. In the model, parallel spins lie 41 meV per spin above this order, with the structure held.", "Cooled in UppASD, the model ends in a spiral or canted state, 0.36 meV per spin below this order. That gain is 1.8% of the cooled state's energy. In that state the Fe–Fe pairs at 8.59 Å that are parallel in this order have a mean cosine of −0.50, and the Fe–Fe pairs at 8.59 Å that are opposed in this order have a mean cosine of −0.62.", "In a classical Monte Carlo (UppASD) the cooled state orders at 39 K, against 157 K in mean field. That state isn't the collinear order that was calculated. The Curie–Weiss temperature is −151 K for these classical spins.", "With the same couplings, quantum spins that all had one S would have mean-field and Curie–Weiss temperatures (S + 1)/S times as large as these classical ones. But the model's moments differ in size, and if the real spins do too, no such factor holds.", "The remaining notes are on the crystal's structure and ground state.", "In its magnetic order, a distortion shifts atoms by up to 0.03 Å, which is averaged out in the structure that is given.", "The ground state's band edges weren't searched for again with spin–orbit coupling, so its gap with that may be too wide."]}, "run_times": {"this_property": ["r²SCAN single point (44 atoms, 16 k-points, spin-polarised, light settings): 25 s on 16 vCPUs (AMD EPYC).", "r²SCAN single point with exchange couplings (44 atoms, 24 k-points, spin-polarised): 16 min on 32 vCPUs (AMD EPYC).", "UppASD, classical Heisenberg Monte Carlo temperature scan with the model's ground state (8 spins and 272 couplings per cell, supercells of some thousands of spins): 66 s on 16 vCPUs (AMD EPYC).", "Together these used 8.9 vCPU-hours."]}}